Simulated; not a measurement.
{"what": "The passage of one Ca atom through monolayer h-BN with a six-atom hole (one ring).", "series": ["Metals through monolayer h-BN with a six-atom hole (one ring) (the metal changes)", "Ca through openings in monolayer h-BN (the opening changes)", "Ca through sheets with a six-atom hole (one ring) (the sheet changes)"], "method": "Plane-wave PAW DFT in our DFT code, with a smooth cutoff about 510 eV, Gaussian smearing of 0.01 eV, a dipole correction and a search for lower electronic states at each minimum and top. Structures, and every value that names no other method, are from r²SCAN+rVV10 on Γ alone, at its own lattice constant. The values of HSE06+rVV10, rev-vdW-DF2, RPBE are single points at those structures, and not their own minima or saddles. HSE06's rVV10 has our DFT code's own fitted damping. RPBE has no dispersion. The periodic cell is neutral, with one guest, and the sheet free-standing, with no substrate, metal film or field. Energies are static, with no zero-point or thermal terms, and with collinear spin and no spin–orbit coupling.", "search": "The learned potential PET-MAD-S 1.6 proposed the structures: it dropped the atom on up to ten spots of each face (or of one, where they're alike) and put it at 16 random places in the sheet, all within 3.5 Å of the defect's middle. The minima and tops given here were then relaxed in r²SCAN+rVV10, with every atom free and the cell fixed, the tops by a climbing elastic band. The atom was also dropped into the widest channel in r²SCAN+rVV10 itself. The path is the lowest over all those hops, which may be joined through copies by symmetry. Hops that looked far lower than the highest weren't climbed. No path was tried on which the atom stays behind in place of one of the sheet's, so a lower route may exist.", "lab_check": "The barriers are unchecked, as we found no measured one for a metal's passage through a known opening. Against related measurements, mostly on supported sheets or bulk crystals, r²SCAN+rVV10 missed two of our marks. Taking a top under the free atom's energy plus 0.3 eV as passable, it gave 4 of 5 reported outcomes (3 of them inferred with DFT's help), but not the only one that was blocked, Au at bilayer silica. For K on graphene it gave a binding 46% (0.46 eV) stronger, and a height just over 7% lower, than those on graphite, against marks of 25% and 7%. It met our marks on 6 bond lengths in graphene's holes (1.2% off on average; 4 are EXAFS fits of N-doped carbon powders) and on adatoms' sites and magnetism (5 of 6 right, but not Co's site).", "known_errors": "The search can miss a lower path or minimum. A second one, with other random starts and twice the effort, moved 5 of 58 random cases' barriers by over 0.1 eV: one down by 0.4 eV (53%), and four up by 8 to 14%. Another learned potential led DFT to a barrier over 0.1 eV lower in 2 of 27 (by 4 to 5%), and to such a deeper minimum in 1 of 28 (by 7% of its binding). Cells about twice as large moved 10 barriers by 0.05 eV on average (1.5% of their mean, but 45% of the smallest), and their binding energies by up to 7%, though the cases that depend most on the k-mesh weren't among them. In 4 cases VASP, on the same structures, differed by up to 0.02 eV in the barrier (at most 8%) and up to 0.13 eV in the binding energy (29% of that one).", "definitions": "A minimum counts if the guest has pulled none of the sheet's atoms from its place and lies within 4.3 Å of the defect's axis, or else only where no other was found. A landing is the lowest such one that an atom dropped from that side relaxed into, which can lie within the sheet, or at which the proposed paths stopped at over 0.5 Å from the middle on that side, if the way from there has the same top. A barrier is the path's top over that landing, so it leaves out the energy to get away again afterwards. The binding energy is the free atom's and the empty sheet's, less that of the deepest minimum that counts, which needn't lie on the path. A height is over the sheet's middle plane, as that lies about the atom. The solid metal is fcc Ca.", "empty_sheet": {"cell": "B33N33", "unstrained_lattice_constant_A": 2.499, "faces_are_alike": true, "widest_straight_channel_radius_to_the_nuclei_A": 2.84, "buckling_A": 0.01, "cell_moment_muB": {"r²SCAN+rVV10": 0.0, "HSE06+rVV10": 0.0, "rev-vdW-DF2": 0.0, "RPBE": 0.0}, "highest_filled_and_lowest_empty_level_from_the_upper_vacuum_eV": {"r²SCAN+rVV10": [-5.41, -2.42], "HSE06+rVV10": [-6.14, -2.23]}, "about": "This is the lowest form that was found from starts near the plain cut. One whose atoms have hopped to other sites could be lower.", "largest_move_as_the_opening_relaxed_A": 0.33}, "free_atom_moment_muB": {"r²SCAN+rVV10": 0.0, "HSE06+rVV10": 0.0, "rev-vdW-DF2": 0.0, "RPBE": 0.0}, "outcome": "From above the atom relaxes as far as it does from below, so no barrier was found on the way in. What holds it back is the depth of its minimum. In r²SCAN+rVV10 the opening holds the atom 6.2 eV more tightly than the perfect sheet does, so getting away costs more than passing.", "energies": {"barrier_from_above_eV": {"r²SCAN+rVV10": 0.0}, "binding_energy_eV": {"r²SCAN+rVV10": 6.36, "HSE06+rVV10": 5.95, "rev-vdW-DF2": 5.69, "RPBE": 5.35}, "deepest_minimum_over_the_solid_metal_eV": {"r²SCAN+rVV10": -4.13}, "deepest_minimum_over_an_adatom_on_the_perfect_sheet_eV": {"r²SCAN+rVV10": -6.17, "HSE06+rVV10": -5.73, "rev-vdW-DF2": -5.48, "RPBE": -5.45}}, "agreement": {"binding_energy": "The 4 functionals span 1.01 eV (16% of r²SCAN+rVV10's value), and agree on the sign."}, "landing_from_above": {"height_A": 0.0, "nearest_neighbours_A": {"N": [2.4]}, "guest_hirshfeld_moment_muB": 0.0, "guest_bader_charge_e": 1.55, "largest_move_of_a_sheet_atom_A": 0.23, "cell_moment_muB": {"r²SCAN+rVV10": 0.0, "HSE06+rVV10": 0.0, "rev-vdW-DF2": 0.0, "RPBE": 0.0}, "highest_filled_and_lowest_empty_level_from_the_upper_vacuum_eV": {"r²SCAN+rVV10": [-5.06, -2.92], "HSE06+rVV10": [-5.57, -2.75]}}, "structures": {"about": "Cartesian positions in Å, from r²SCAN+rVV10, of the guest and of 24 of the sheet's atoms about its way.", "cell": [[14.996, 0.0, 0.0], [-7.498, 12.987, 0.0], [0.0, 0.0, 14.0]], "empty": ["B -1.15 3.59 0.00", "N 0.00 2.84 0.00", "B 2.54 -2.80 0.00", "N 3.76 -3.61 0.00", "N 2.46 -1.42 0.00", "B 2.79 1.61 0.00", "N 3.77 0.70 0.00", "B 1.15 3.59 0.00", "N 2.49 2.91 0.01", "B 3.69 -0.80 0.00", "N 5.00 -1.45 0.00", "B 5.03 1.44 0.00", "B 3.77 3.64 0.01", "N -3.77 0.70 0.00", "B -1.27 -5.08 0.00", "B -2.54 -2.80 0.00", "N -1.28 -3.61 0.00", "B -3.69 -0.80 0.00", "N -2.46 -1.42 0.00", "B -2.79 1.61 0.00", "N -2.49 2.91 -0.01", "B 1.27 -5.08 0.00", "B 0.00 -3.22 0.00", "N 1.28 -3.61 0.00"], "landing_from_above": ["Ca 0.36 -0.21 0.00", "B -1.15 3.58 -0.01", "N 0.00 2.79 0.00", "B 2.50 -2.82 0.00", "N 3.75 -3.60 0.00", "N 2.44 -1.41 0.00", "B 2.59 1.49 0.01", "N 3.77 0.72 0.01", "B 1.20 3.55 0.00", "N 2.51 2.89 0.01", "B 3.69 -0.75 0.00", "N 4.99 -1.44 0.00", "B 5.01 1.44 0.00", "B 3.76 3.61 0.01", "N -3.77 0.70 -0.01", "B -1.25 -5.06 0.01", "B -2.48 -2.81 0.00", "N -1.25 -3.62 0.01", "B -3.67 -0.79 -0.01", "N -2.41 -1.39 0.00", "B -2.84 1.64 -0.01", "N -2.49 2.92 -0.02", "B 1.26 -5.06 0.00", "B 0.01 -2.99 0.01", "N 1.26 -3.62 0.00"]}, "run_times": ["relaxation with r²SCAN+rVV10 in our DFT code (2 atoms): 4 s on 8 vCPUs (AMD EPYC).", "starting structures, relaxed by the learned potential PET-MAD-S 1.6 (66 atoms): 75 s on 4 vCPUs (AMD EPYC).", "r²SCAN+rVV10 relaxations in our DFT code, with searches for lower electronic states, 23 runs (66 to 67 atoms): 25 to 555 s each on 16 vCPUs (AMD EPYC, Intel Xeon).", "a search for resting places and paths, by the learned potential PET-MAD-S 1.6 (67 atoms): 106 s on 8 vCPUs (Intel Xeon).", "single points in our DFT code, with searches for lower electronic states, by r²SCAN+rVV10, rev-vdW-DF2, RPBE, 3 runs (1 to 67 atoms): 45 to 101 s each on 16 vCPUs (AMD EPYC).", "HSE06+rVV10 single point in our DFT code, started from r²SCAN+rVV10's, with searches for lower electronic states (67 atoms): 18 s on one H100.", "HSE06+rVV10 single point in our DFT code, started from r²SCAN+rVV10's, with searches for lower electronic states, 2 runs (1 to 66 atoms): 21 to 23 s each on one H200.", "r²SCAN+rVV10 relaxation of the solid metal in our DFT code (1 atoms): 44 s on 8 vCPUs (AMD EPYC)."]}